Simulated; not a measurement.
{"formula": "CaHF", "space_group": "F-43m", "property": "refractive index and optical absorption", "method": {"name": "r²SCAN by independent particles, moved to HSE06's gap, without excitons, local fields, phonons or spin–orbit coupling", "program": "dft", "known_error": "In our tests on 54 crystals with direct gaps over 1.2 eV, it missed the refractive index measured below the gap by 3% on average, while Abbe numbers were about a quarter too high, and absorption near the edge was often only half the measured."}, "notes": ["The onsets rest on HSE06's gap, which is too narrow in such halides, and leave out excitons, which lower a real edge and so take back part of that error. In our tests on five, that gap lay from 1.5 eV under the measured edge of absorption to 0.3 above it.", "Coordinates of k are in the reciprocal axes of the conventional cell.", "The remaining notes are on the crystal's structure and ground state.", "The gap in r²SCAN is typically 20 to 30% too narrow, by our tests."], "structure": {"cell": {"a": 5.424}, "sites": [["Ca", "4a", 0, 0, 0], ["H", "4c", 0.25, 0.25, 0.25], ["F", "4d", 0.75, 0.75, 0.75]], "relaxed_in": "r²SCAN", "starting_structure": "a calculated one from the Materials Project"}, "values": {"refractive_index_at_long_wavelengths": 1.61, "electronic_permittivity": 2.59, "refractive_index_at_589_nm": 1.63, "abbe_number": 43, "onset_of_direct_absorption_at_1_per_μm_eV": 6.61, "onset_above_band_gap_eV": 0.43, "onset_of_direct_absorption_at_10_per_μm_eV": 6.62, "direct_absorption_at_589_nm_per_μm": 0, "efficiency_of_an_ideal_solar_cell_0.5_μm_thick_by_direct_absorption_percent": 0.0}, "ground_state": {"method": "r²SCAN", "program": "dft", "energy_above_hull_meV_per_atom": 24, "magnetic_order": "none"}, "notes_on_the_results": {"notes": ["Every transition is moved up by 1.04 eV, which makes the least direct gap 6.61 eV, as in HSE06. The band gap in HSE06 is 6.18 eV, and without phonons nothing is absorbed between the two.", "The transition across r²SCAN's least direct gap, at a point near k = (0.73, 0, 0), is allowed: its Kane energy 2|p|²/m is 1.18 eV, as a mean over polarisations.", "Up to 14 eV, the mean ε₂, smoothed by 0.1 eV, has peaks of 3.7 at 6.9 eV, 3.1 at 8.9 eV, 6.0 at 10.0 eV and 3.1 at 13.6 eV."]}, "run_times": {"this_property": ["HSE06 single point with band energies (3 atoms, 5×5×5 k-mesh, bands at 5 k-points): 6 s on 16 vCPUs (Intel Xeon).", "r²SCAN single point with independent-particle optics (3 atoms, 432 k-points, 25 bands, k·p interpolation between the k-points): 12 s on 4 vCPUs (Intel Xeon).", "r²SCAN single point with independent-particle optics (3 atoms, 432 k-points, 1 k-point for the optics, 12 empty bands): 4 s on 4 vCPUs (Intel Xeon).", "Together these used 2.7 vCPU-minutes."]}}